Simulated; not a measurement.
{"formula": "MgMnPd2", "space_group": "P4/mmm", "property": "orbital make-up of the electronic states", "method": {"name": "r²SCAN, with Löwdin's projections of the states", "program": "our DFT code", "known_error": "In our tests on 61 crystals, our DFT code and VASP agreed within 0.05 eV on a centre and 1 point on a share nine times in ten, but another choice of orbitals often changes a share by 10 to 60% of itself, and typically moves a centre by 0.1 eV, or by 0.3 for an early metal's d and 0.7 for a metal's p."}, "notes": ["Our DFT code projects the states on free atoms' orbitals, made orthogonal by Löwdin's method, and our own script averages over energy, so counts and shares are approximate.", "A shell's centre is the mean energy of the middle 80% of its filled states, over all its element's atoms, and its marks are the means around their 10% and 90% points. Its count includes its share of the bonds, so a formally empty shell has one too.", "Energies are from the Fermi level, and states are counted down to −12 eV. A shell may have gaps between its marks, so its centre is a mean and needn't be a level. Weight in a distant band can pull a mark far out, and the centre too.", "Densities of states are of both spins, and are converged to about 5%, except beside narrow peaks and in dips. Those at the Fermi level are averaged over about 0.1 eV, so beside a steep edge they take in its tail.", "The remaining notes are on the crystal's structure and ground state.", "r²SCAN can give a metal moments that are too large, or that the real one lacks, and can choose the wrong order."], "caution": "Some of these results are doubtful; see the notes after them.", "structure": {"cell": {"a": 4.228, "c": 3.426}, "sites": [["Mg", "1a", 0, 0, 0], ["Mn", "1c", 0.5, 0.5, 0], ["Pd", "2e", 0, 0.5, 0.5]], "relaxed_in": "r²SCAN", "starting_structure": "a calculated one from the Open Quantum Materials Database"}, "values": {"filled_shells": {"Mn 3d": {"electrons_per_atom": 5.4, "centre_eV": -3.56, "lower_mark_eV": -5.0, "upper_mark_eV": -1.9}, "Pd 4d": {"electrons_per_atom": 9.5, "centre_eV": -3.46, "lower_mark_eV": -4.9, "upper_mark_eV": -2.1}}, "states_at_the_fermi_level_per_eV_per_atom": 0.28, "mean_states_per_eV_per_atom_in_ranges_from_the_fermi_level": {"−1.5 to 0 eV": 0.29, "−0.3 to 0 eV": 0.23, "0 to 0.3 eV": 0.33, "0 to 1.5 eV": 0.52}, "shares_at_the_fermi_level_percent": {"Mn 3d": 19, "Pd 4d": 15, "the rest": 65}, "states_at_the_fermi_level_per_eV_per_atom_of_its_element": {"Mn 3d": 0.22, "Pd 4d": 0.085}}, "ground_state": {"method": "r²SCAN", "program": "our DFT code", "energy_above_hull_meV_per_atom": 34, "magnetic_order": "ferromagnetic"}, "notes_on_the_results": {"notes": ["Within 1.5 eV of the Fermi level the density of states, per eV and atom and averaged over about 0.1 eV, is highest (1.00) at the upper end of that range. Within 1.5 eV of the Fermi level it is lowest (0.21) at −0.30 eV.", "The rest of the states lies in shells that aren't named, such as most elements' outer s, or in no orbital, as between the atoms. At the Fermi level it is so large that the named shells are a poor description. Most metals' empty p shells aren't projected on, so their neighbours' counts and shares take in part of that weight."]}, "run_times": {"this_property": ["Our DFT code, r²SCAN single point with density of states (4 atoms, 810 k-points, 4,864-point k-mesh for the density of states, spin-polarised): 26 s on 4 vCPUs (AMD EPYC)."]}}